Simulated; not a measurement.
{"formula": "SiSe2", "space_group": "I-42d", "property": "point defect", "of": {"defect": "Br on Se's site"}, "method": {"name": "r²SCAN+rVV10 supercell at one k-point, searched from several starting structures in PBEsol, corrected for its size, and set against HSE06's band edges", "program": "VASP 6.6.1, with our DFT code for the band edges and the permittivity, and pydefect 0.10.1 for the correction"}, "notes": ["Charges from +1 to −1 were calculated, in a supercell of 48 atoms whose images lie 11.6 Å apart. There, at one mean-value k-point, away from Γ, VASP relaxed twelve defect structures with PBEsol, and then, with r²SCAN+rVV10, the best at each charge that the defect held. A relaxation stops, often at its first step in the second functional, once it is predicted to gain under 4 meV more in the first or 8 meV in the second, and that gain is counted. One that runs out of steps may have up to 50 meV left. The size correction (after Kumagai and Oba) uses a static permittivity of 7.8 to 8.6 by axis.", "The remaining notes are on the crystal's structure and ground state.", "The gap in r²SCAN+rVV10 is typically 20 to 30% too narrow, by our tests."], "caution": "Some of these results are doubtful; see the notes after them.", "structure": {"cell": {"a": 5.784, "c": 9.17}, "sites": [["Si", "4a", 0, 0, 0], ["Se", "8d", 0.2334, 0.25, 0.125]], "relaxed_in": "r²SCAN+rVV10", "starting_structure": "a calculated one from the Alexandria database"}, "values": {"host_band_gap_eV": 3.27, "stable_charges": [1, 0, -1], "transition_levels": [{"charges": "+1/0", "above_valence_band_eV": 1.95, "below_conduction_band_eV": 1.32}, {"charges": "0/-1", "above_valence_band_eV": 2.15, "below_conduction_band_eV": 1.12}], "formation_energy_with_fermi_level_at_valence_band_top_eV": {"+1": -0.3, "0": 1.65, "-1": 3.81}, "formation_energy_with_fermi_level_in_mid_gap_eV": 1.34, "growth_for_these_energies": {"favours_the_defect": "most", "chemical_potentials_from_elements_at_0_K_eV": {"Br": -1.11, "Se": -0.75}, "in_equilibrium_with": ["elemental Si", "solid Si₂Se₃Br₂ (structure by analogy)"]}, "unpaired_electrons": {"+1": 0, "0": 1, "-1": 0}, "capture_of_a_carrier": {"charge_before": 0, "captures": "hole", "zero_phonon_line_eV": 1.95, "relaxation_energy_eV": 0.9, "mean_phonon_energy_meV": 20, "huang_rhys_factor": 45.8, "classical_barrier_to_nonradiative_capture_eV": 0.31, "emission_peak_if_radiative_eV": 1.05, "emission_width_at_300_K_eV": 0.52}}, "ground_state": {"method": "r²SCAN+rVV10", "program": "our DFT code", "energy_above_hull_meV_per_atom": 0, "magnetic_order": "none"}, "notes_on_the_results": {"notes": ["Aligned by the mean electrostatic potential, HSE06's valence-band top lies 0.31 eV below r²SCAN+rVV10's, and its conduction-band bottom 0.23 eV above r²SCAN+rVV10's, whose gap is 2.74 eV with the supercell's settings. Unless it is said below, a deep level stays put while those edges move, so its depth changes by that edge's shift.", "At a charge of +1, it has 2 Si at 2.43 Å, where Se had 2 Si at 2.29 Å. At a charge of 0, with one unpaired electron and 43% of the atoms' spin on one Si, it has 1 Si at 2.22 Å, where Se had 2 Si at 2.29 Å (of which 1 Si is now 3.69 Å away), and one Si atom has moved 1.4 Å away from the defect's site. At a charge of −1, it has 1 Si at 2.22 Å, where Se had 2 Si at 2.29 Å (of which 1 Si is now 3.94 Å away), and one Si atom has moved 1.7 Å away from the defect's site.", "At a charge of 0 the defect can capture a hole from the valence-band top, which frees 1.95 eV. The atoms then move, by 8.3 amu^½ Å in mass-weighted distance, and give 0.90 eV to phonons, so the emission peaks at 1.05 eV. By the forces that set off that motion, the phonons' mean energy is 20 meV, and so the Huang–Rhys factor is 46. That makes the band 0.31 eV wide at half its height in the cold, and 0.52 eV at 300 K. The two states' parabolas cross 0.31 eV up, which is the classical barrier to capture without light. Any error in HSE06's gap passes into these energies. Stiff modes rule the phonons' mean energy, so the Huang–Rhys factor is a lower bound. In our tests in GaN, this method's emission peaks were 0.15 to 0.9 eV too low.", "Br₂ is taken as no richer than at 1000 K and 1 bar, and all else is at 0 K. With the Fermi level less than 0.30 eV above the valence-band top its energy is below zero, so it would form until it had pushed the Fermi level back.", "The charge 0 is stable by only 0.10 eV, which is within this method's error, so it may not be stable at all. Only the nearest neighbours are listed, so longer bonds may be left out. HSE06 often makes so wide a gap too narrow, by a few tenths of an eV or, in the widest, by over 2 eV, so levels may lie further from one edge or both than is given, and one just inside the true gap may be missed. The edges' error also passes into the formation energies of charged states, and of those with a shallow or localised carrier.", "Another form of this crystal is 4 meV per atom lower, so this one may be unstable to a distortion that this supercell can't hold."], "on_the_method": {"known_error": "Twenty donors' levels were 0.15 eV from measured ones on average, but the seven deeper than 0.1 eV were 0.4 off and the worst 1.4; formation energies were 0.5 eV off for Schottky and Frenkel pairs, nearly all in halides, and a like calculation of neutral oxygen vacancies was 0.8 eV off."}}, "run_times": {"this_property": ["Our DFT code, r²SCAN single point, 2 runs (6 atoms): 6 s (75 k-points) and 8 s (245 k-points) on 4 vCPUs (AMD EPYC).", "Our DFT code, r²SCAN single point with band energies, 3 runs (6 atoms, 75 k-points): from 7 s (bands at 17 k-points) to 12 s (bands at 60 k-points) on 4 vCPUs (AMD EPYC), summing to 27 s.", "Our DFT code, HSE06 single point with band energies (6 atoms, 75 k-points, bands at 4 k-points): 46 s on 16 vCPUs (Intel Xeon).", "Our DFT code, r²SCAN single point with band energies (6 atoms, 5×5×5 k-mesh, bands at 4 k-points): 12 s on 4 vCPUs (Intel Xeon).", "Our DFT code, r²SCAN DFPT Γ-point phonons, permittivity and Born charges with their ground state (6 atoms, 5×5×5 k-mesh, further k-points of its own for the field's response): 9 s on 16 vCPUs (AMD EPYC).", "pydefect, finite-size charge corrections, 13 runs: 2 to 3 s each on 4 vCPUs (AMD EPYC), summing to 36 s.", "Its runs, timed or not, include those on the perfect crystal, and any on an element, but not those behind its hull of competing phases."]}}